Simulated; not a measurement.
{"formula": "CsFePO4·6H2O", "space_group": "P1", "property": "relaxed structure and formation energy", "method": {"name": "r²SCAN+U (U = 2.5 eV on Fe)", "program": "dft", "known_error": "On oxides and halides with a U in our tests, it missed measured formation enthalpies by 0.03 eV per atom and volumes by 1% on average. Its competing phases and elements may have used any of our builds. Put on one zero, their energies agreed within 0.13 meV per atom in nine of ten, but about one magnetic run in fifty ended in another state."}, "notes": ["A learned potential took the relaxation's first steps, and DFT finished it. No distortion of lower symmetry was looked for, except any that an order of spins or orbitals brings, so the crystal may be unstable against one.", "The hull is built from a list of measured and predicted phases of these elements, in the same method. Most of those were relaxed by a learned potential and then loosely by DFT, which in a few left the potential's cell as it was.", "The energies of the metals with a U, and of O₂, F₂ and Cl₂, each have a shift that is fitted to measured formation enthalpies.", "The formation energy leaves out zero-point energy, which matters with so much hydrogen.", "A label such as H1 counts that element's sites, in the structure's order.", "The formation energy is relative to bcc Cs, Fe's fitted energy, H₂ molecules, black P (measured enthalpies usually start from red P or else from white P, which lies higher) and O₂'s fitted energy.", "In our tests on oxides, the gap in r²SCAN with a U missed measured ones by 0.5 eV on average, and was about as often too wide as too narrow.", "r²SCAN+U can choose the wrong magnetic order, or give one to a crystal that really has none."], "caution": "Some of these results are doubtful; see the notes after them.", "values": {"formation_energy_eV_per_atom": -1.447, "energy_above_hull_meV_per_atom": 0, "band_gap_eV": 3.25, "gap_is_direct": false, "least_direct_gap_eV": 3.34, "density_g_per_cm3": 2.57, "volume_Å3_per_atom": 10.11, "magnetic_order": "ferromagnetic", "kind_of_order_is_decided_in_this_method": false, "net_moment_μB_per_formula_unit": 4.0, "dimensions_of_bonding": 3, "is_polar": true, "nearest_neighbours_Å": {"H–O": 0.99, "P–O": 1.55, "Fe–O": 2.12, "Cs–O": 3.22}, "neighbours": {"Cs": "12 O at 3.22 to 4.04 Å [6 more O at 4.18 to 4.28 Å]", "Fe": "6 O at 2.12 to 2.19 Å [FeO₆ octahedron, angles 82 to 100°]", "H1, H2, H3, H4, H5, H6, H7, H8, H9, H10, H11 and H12": "1 O at 0.99 to 1.00 Å, facing 1 O at 1.62 to 1.71 Å (O–H···O 169 to 175°)", "P": "4 O at 1.55 Å", "O1": "2 H at 0.99 Å (111° apart), 1 Fe at 2.12 Å and 2 Cs at 3.35 and 3.72 Å", "O2, O3, O8 and O9": "1 P at 1.55 Å", "O4, O5, O6 and O10": "2 H at 0.99 to 1.00 Å (111 to 114° apart), 1 Fe at 2.12 to 2.15 Å and 2 Cs (1 at 3.24 to 3.30 and 1 at 3.80 to 3.96 Å)", "O7": "2 H at 0.99 Å (109° apart), 1 Fe at 2.19 Å and 1 Cs at 3.22 Å"}, "lowest_mixture_of_other_formulas": [{"formula": "H2O", "space_group": "Cmc2_1", "share_of_atoms": 0.45, "formation_energy_eV_per_atom": -1.094, "structure_is_from": "the Materials Project"}, {"formula": "Cs2HPO4·2H2O", "space_group": "P2_1/c", "share_of_atoms": 0.28, "formation_energy_eV_per_atom": -1.784, "structure_is_from": "the Materials Project"}, {"formula": "Fe3(PO4)2·4H2O", "space_group": "P2_1/c", "share_of_atoms": 0.25, "formation_energy_eV_per_atom": -1.663, "structure_is_from": "the Materials Project"}, {"formula": "Fe3O4", "space_group": "Imma", "share_of_atoms": 0.018, "formation_energy_eV_per_atom": -1.65, "structure_is_from": "the Materials Project"}, {"formula": "Fe", "share_of_atoms": 0.003}], "energy_above_that_mixture_meV_per_atom": -10}, "structure": {"cell": {"a": 7.031, "b": 7.032, "c": 7.015, "alpha": 90.45, "beta": 61.25, "gamma": 61.09}, "sites": [["Cs", "1a", 0.0045, 0.0087, -0.0123], ["Fe", "1a", 0.5031, 0.7619, 0.2331], ["H", "1a", 0.0217, 0.5165, 0.874], ["H", "1a", 0.0185, 0.5146, 0.1093], ["H", "1a", 0.3767, 0.1271, 0.5284], ["H", "1a", 0.3734, 0.5143, 0.0864], ["H", "1a", 0.3923, 0.1545, 0.0999], ["H", "1a", 0.4116, 0.4675, 0.4787], ["H", "1a", 0.6022, 0.898, 0.5313], ["H", "1a", 0.605, 0.508, 0.8518], ["H", "1a", 0.6228, 0.9228, 0.8719], ["H", "1a", 0.6428, 0.4681, 0.4743], ["H", "1a", 0.9823, 0.8964, 0.4921], ["H", "1a", 0.9851, 0.1284, 0.4911], ["P", "1a", 0.0027, 0.5051, 0.5008], ["O", "1a", 0.0893, 0.9602, 0.4198], ["O", "1a", 0.174, 0.4253, 0.236], ["O", "1a", 0.1795, 0.4169, 0.5935], ["O", "1a", 0.4623, 0.9604, 0.5015], ["O", "1a", 0.463, 0.592, 0.0169], ["O", "1a", 0.5291, 0.988, 0.039], ["O", "1a", 0.5565, 0.4891, 0.3919], ["O", "1a", 0.8267, 0.7696, 0.5908], ["O", "1a", 0.8302, 0.4086, 0.5814], ["O", "1a", 0.9142, 0.5884, 0.0428]], "relaxed_in": "r²SCAN+U (U = 2.5 eV on Fe)", "before_relaxation": {"source": "a calculated one from the Alexandria database", "space_group": "P1", "cell": {"a": 7.117, "b": 7.138, "c": 7.147, "alpha": 89.84, "beta": 60.35, "gamma": 60.49}, "sites": [["Cs", "1a", 0, 0, 0], ["Fe", "1a", 0.501, 0.7552, 0.2396], ["H", "1a", 0.0272, 0.5042, 0.8696], ["H", "1a", 0.0284, 0.503, 0.1028], ["H", "1a", 0.3639, 0.1302, 0.5348], ["H", "1a", 0.3799, 0.5065, 0.0869], ["H", "1a", 0.3956, 0.1482, 0.1001], ["H", "1a", 0.4075, 0.4679, 0.4825], ["H", "1a", 0.5932, 0.9008, 0.5354], ["H", "1a", 0.6128, 0.5033, 0.8504], ["H", "1a", 0.6244, 0.9155, 0.8719], ["H", "1a", 0.6395, 0.4708, 0.4809], ["H", "1a", 0.9763, 0.9016, 0.4922], ["H", "1a", 0.9776, 0.135, 0.4946], ["P", "1a", 0.0032, 0.5065, 0.4964], ["O", "1a", 0.0825, 0.9667, 0.4195], ["O", "1a", 0.1794, 0.4221, 0.231], ["O", "1a", 0.1804, 0.4164, 0.5876], ["O", "1a", 0.4466, 0.9639, 0.5141], ["O", "1a", 0.4767, 0.5793, 0.0191], ["O", "1a", 0.5328, 0.9799, 0.0389], ["O", "1a", 0.5511, 0.494, 0.4006], ["O", "1a", 0.8259, 0.7717, 0.5857], ["O", "1a", 0.8271, 0.4137, 0.5799], ["O", "1a", 0.9204, 0.572, 0.0391]]}}, "notes_on_the_results": {"notes": ["Another state ties with parallel spins, which are shown by convention.", "Without a learned potential's first steps, DFT ends in a similar structure, which isn't clearly lower.", "Another structure of this formula, one from the Materials Project in space group Imm2, lies 2 meV per atom above the crystal, which counts as a tie, and has nearly the same volume.", "The lowest calculated mixture of competing phases rests on the fitted energy of Fe, with which that metal's compounds are usually off by 0.1 eV for each of its atoms, and seldom by over 0.3. Alloys and other metal-rich compounds of Fe are left out in r²SCAN+U, and one of them might lower the mixture.", "The magnetic order is undecided, since the lowest states are too close to rank with confidence. The spins lie 7.0 Å or more apart and hardly couple, so they would be paramagnetic at all but the lowest temperatures.", "Occupations of the d shells' natural orbitals, out of 1 for each spin, with U = 2.5 eV on Fe: Fe, majority 1.00 × 4, 0.99 and minority 0.99, 0.10, 0.08, 0.02 × 2.", "The electrons with a U may settle in several states, and this is the lowest that a search found in this cell.", "The band gap runs from the top of the valence bands at the zone-boundary point k = (0.5, 0, 0.5) in the minority spin to the bottom of the conduction bands at Γ in the other. The least direct gap within one spin lies at Γ. Here k is in the reciprocal axes of the conventional cell."]}, "run_times": {"relaxation_and_ground_state": ["The learned potential PET-OMat, first guess at the structure, which DFT may not use (25 atoms): 20 s on 4 vCPUs (AMD EPYC).", "r²SCAN+U single point, 37 runs (spin-polarised): from 9 s (25 atoms, 3×3×3 k-mesh, light settings) to 71 s (25 atoms, 60 k-points) on 16 vCPUs (Intel Xeon), summing to 14 min.", "r²SCAN+U single point, 2 runs (25 atoms, 3×3×3 k-mesh, light settings): 16 s each on 4 vCPUs (Intel Xeon).", "r²SCAN+U search for the lowest filling of the orbitals, 4 runs (25 atoms, 12 k-points, spin-polarised, light settings): 36 s to 4.5 min each on 4 vCPUs (Intel Xeon), summing to 7.3 min.", "r²SCAN+U relaxation, 9 runs (spin-polarised): from 39 s (25 atoms, 3×3×3 k-mesh, 5 steps) to 3.5 min (50 atoms, 90 k-points, 2 steps) on 16 vCPUs, summing to 16 min.", "r²SCAN+U single point with band energies, 2 runs (25 atoms, 180 k-points, spin-polarised): 42 s (bands at 14 k-points) and 2.0 min (bands at 113 k-points) on 16 vCPUs (Intel Xeon).", "Together these used 9.2 vCPU-hours."]}}